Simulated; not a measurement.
{"formula": "Ti4NiRu", "space_group": "P4/mmm", "property": "Bader charges", "method": {"name": "r²SCAN, with Bader's analysis of the density", "program": "our DFT code", "known_error": "In our tests on over 100 crystals, our DFT code's and VASP's mean charges of an element differed by 0.01 e in the median, and by about 0.3 e at most, in perchlorates, where our DFT code's match a calculation with all the electrons."}, "notes": ["Sites are numbered by element in the order of the structure's list, and are given only where an element's atoms differ by 0.05 e or more.", "A Bader charge is not an oxidation state: in a salt it's usually smaller, and in an alloy it also counts how the atoms share the space.", "Our own script averages the atoms' charges, and gives any maximum of the density on a bond between two like atoms of a non-metal or metalloid to those atoms.", "Electrons between the atoms, as in an electride, count as an atom's unless the density has a maximum there."], "values": {"mean_charges_e": {"Ti": 0.78, "Ni": -1.45, "Ru": -1.67}, "charges_of_unlike_sites_e": {"Ti1": 0.95, "Ti2": 0.62}, "mean_basin_volumes_Å3": {"Ti": 12.4, "Ni": 18.1, "Ru": 20.9}}, "structure": {"cell": {"a": 3.044, "c": 9.584}, "sites": [["Ti", "2g", 0, 0, 0.3407], ["Ti", "2h", 0.5, 0.5, 0.1553], ["Ni", "1a", 0, 0, 0], ["Ru", "1d", 0.5, 0.5, 0.5]], "relaxed_in": "r²SCAN", "starting_structure": "a calculated one from the Alexandria database"}, "ground_state": {"method": "r²SCAN", "program": "our DFT code", "energy_above_hull_meV_per_atom": 17, "magnetic_order": "none"}, "run_times": {"this_property": ["Our DFT code, r²SCAN single point with Bader charges (6 atoms, 972 k-points): 21 s on 4 vCPUs (AMD EPYC)."]}}